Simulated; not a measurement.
{"formula": "YAlO3", "space_group": "Pnma", "property": "a calculation that gave no result", "of": {"calculation": "a search for hops corrected by DFT", "settings": {"ion": "Y", "by": "interstitial", "directions": 1}}, "method": {"name": "a search for hops corrected by DFT, for the crystal as relaxed in r²SCAN", "program": "UPET 0.3.1, and the DFT code"}, "notes": ["The remaining notes are on the crystal's structure and ground state.", "The gap in r²SCAN is typically 20 to 30% too narrow, by our tests."], "structure": {"cell": {"a": 5.326, "b": 7.378, "c": 5.18}, "sites": [["Y", "4c", 0.0528, 0.25, 0.4879], ["Al", "4a", 0, 0, 0], ["O", "4c", 0.4783, 0.25, 0.584], ["O", "8d", 0.2066, 0.5443, 0.7063]], "relaxed_in": "r²SCAN", "starting_structure": "a calculated one from the Materials Project"}, "ground_state": {"method": "r²SCAN", "program": "dft", "energy_above_hull_meV_per_atom": 0, "magnetic_order": "none"}, "notes_on_the_results": {"notes": ["No barrier is given for interstitial Y, since DFT didn't settle the saddle in 10 steps from the learned potential's structure. The search ran in the learned potential PET-OMat, in a supercell of 80 atoms that repeats every 10.4 Å, with the crystal's lattice held. The interstitial is made by adding Y³⁺, against a uniform background charge. A real interstitial may take a lower charge than that. As the potential relaxes it in this supercell, without DFT, the interstitial can rest in several forms. Form A is at (0.17, 0.75, 0.35), with 6 O at 2.11 to 2.35 Å, 2 more O at 2.78 Å and 4 Al at 2.80 to 2.84 Å. Form B, which is 0.48 eV higher, is a pair of Y atoms 2.50 Å apart that share one Y site. In r²SCAN, form A is the lowest, and form B is 1.26 eV higher. Energies are counted from the interstitial's lowest form, and the potential's values, in the same supercell, are in brackets. Those, and the lengths of the hops, come from structures that the potential relaxed and DFT didn't. The interstitial's hops calculated in r²SCAN are one from form B to form B, in which 3 atoms move together, by 1.26, 1.26 and 1.18 Å, with its saddle at 2.36 eV (1.10); one from form A to form A, in which 2 atoms move together, by 3.64 and 1.45 Å, at 5.18 eV (1.49). DFT's steps broke off before they had settled the saddle at 5.18 eV, so that energy is only the last step's, and is no result. The potential's own energies, on structures that it relaxed and DFT didn't, give 1.10 eV in this supercell. Taken as they stand, DFT's give a path along b at 2.36 eV. That figure comes from a run that broke down, so it is no result. Within one search, any second potential only recalculates the energies, with no atom moved, and its figures aren't given here."]}, "run_times": {"this_calculation": ["The learned potential PET-MAD, relaxations and nudged elastic bands for an interstitial's hops (81 atoms, at least 6 paths, minima and saddles relaxed again with 321 atoms): 47 min on 16 vCPUs (AMD EPYC).", "The learned potential PET-OMat, relaxations and nudged elastic bands for an interstitial's hops (81 atoms, at least 4 paths, minima and saddles relaxed again with 321 atoms): 43 min on 16 vCPUs (AMD EPYC).", "The learned potential PET-OMat, finite-difference Hessian to precondition DFT's steps, 4 runs (81 atoms): 39 to 50 s each on 4 vCPUs (Intel Xeon), summing to 2.8 min.", "r²SCAN single point, 25 runs (81 atoms, 1 k-point, charged cell): 10 to 16 s each on 4 vCPUs (AMD EPYC), summing to 5.3 min.", "Together these used 24 vCPU-hours."]}}